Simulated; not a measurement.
{"formula": "Pd6GaGe", "space_group": "P4/mmm", "property": "relaxed structure and formation energy", "method": {"name": "r²SCAN", "program": "dft", "known_error": "On alloys and other crystals with few anions or none in our tests, it missed measured formation enthalpies by 0.05 eV per atom and volumes by 1.5% on average. Its competing phases and elements may have used any of our builds. Put on one zero, their energies agreed within 0.13 meV per atom in nine of ten, but about one magnetic run in fifty ended in another state."}, "notes": ["A learned potential took the relaxation's first steps, and DFT finished it. No distortion of lower symmetry was looked for, except any that an order of spins or orbitals brings, so the crystal may be unstable against one.", "The hull is built from a list of measured and predicted phases of these elements, in the same method. Most of those were relaxed by a learned potential and then loosely by DFT, which in a few left the potential's cell as it was.", "In our tests the cohesive energies of 22 transition metals missed by 0.4 eV per atom on average, and a compound carries its elements' errors in proportion.", "The states at the Fermi level are averaged over about 0.1 eV.", "A label such as Pd1 counts that element's sites, in the structure's order.", "The formation energy is relative to fcc Pd (ferromagnetic in r²SCAN, unlike the real metal; the moments lower that metal by about 10 meV per Pd atom), α-Ga and diamond Ge."], "values": {"formation_energy_eV_per_atom": -0.398, "energy_above_hull_meV_per_atom": 75, "cohesive_energy_eV_per_atom": 4.31, "band_gap_eV": 0.0, "states_at_fermi_level_per_eV_per_atom": 0.72, "unenhanced_sommerfeld_coefficient_mJ_per_K2_per_mol_of_atoms": 1.69, "density_g_per_cm3": 11.01, "volume_Å3_per_atom": 14.72, "magnetic_order": "none", "dimensions_of_bonding": 3, "is_polar": false, "nearest_neighbours_Å": {"Pd–Ga": 2.75, "Pd–Ge": 2.75, "Pd–Pd": 2.75}, "neighbours": {"Pd1": "4 Ga at 2.75 Å and 8 Pd at 2.75 Å [cuboctahedron]", "Pd2": "4 Ge at 2.75 Å and 8 Pd at 2.75 Å [cuboctahedron]", "Pd3": "8 Pd at 2.75 Å, 2 Ge at 2.75 Å and 2 Ga at 2.75 Å [cuboctahedron]", "Ga": "12 Pd at 2.75 Å [cuboctahedron]", "Ge": "12 Pd at 2.75 Å [cuboctahedron]"}, "shortest_distances_of_other_pairs_Å": {"Ga–Ga": 3.89, "Ge–Ge": 3.89, "Ga–Ge": 3.89}, "lowest_mixture_of_other_formulas": [{"formula": "Pd13Ga5", "space_group": "C2/m", "share_of_atoms": 0.45, "formation_energy_eV_per_atom": -0.558, "structure_is_from": "the Materials Project"}, {"formula": "Pd3Ge", "space_group": "Pnma", "share_of_atoms": 0.4, "formation_energy_eV_per_atom": -0.439, "structure_is_by_analogy": true}, {"formula": "Pd5Ge", "space_group": "C2/m", "share_of_atoms": 0.15, "formation_energy_eV_per_atom": -0.31, "structure_is_from": "the Materials Project"}], "energy_above_that_mixture_meV_per_atom": 75}, "structure": {"cell": {"a": 3.888, "c": 7.79}, "sites": [["Pd", "1a", 0, 0, 0], ["Pd", "1b", 0, 0, 0.5], ["Pd", "4i", 0, 0.5, 0.2501], ["Ga", "1c", 0.5, 0.5, 0], ["Ge", "1d", 0.5, 0.5, 0.5]], "relaxed_in": "r²SCAN", "before_relaxation": {"source": "a guess, made by putting other elements into a structure that a learned potential had relaxed, and scaling its cell", "space_group": "P4/mmm", "cell": {"a": 3.904, "c": 7.791}, "sites": [["Pd", "1a", 0, 0, 0], ["Pd", "1b", 0, 0, 0.5], ["Pd", "4i", 0, 0.5, 0.234], ["Ga", "1c", 0.5, 0.5, 0], ["Ge", "1d", 0.5, 0.5, 0.5]]}}, "notes_on_the_results": {"notes": ["Another structure of this formula, one built by analogy with a form of Pt₆GaGe, in space group I-42m, lies 61 meV per atom below the crystal. That structure has a formation energy of −0.458 eV per atom and 14.8 Å³ per atom, and is listed with 8 atoms in its primitive cell. On its own mesh of k-points, that structure's gap is zero in r²SCAN.", "No lower state came from starting with parallel or opposed spins."]}, "run_times": {"relaxation_and_ground_state": ["The learned potential PET-MAD, first guess at the structure, which DFT may not use (8 atoms): 15 s on 4 vCPUs (Intel Xeon).", "r²SCAN single point, 11 runs (8 atoms): from 6 s (72 k-points, spin-polarised) to 31 s (294 k-points, spin-polarised, light settings) on 4 vCPUs (Intel Xeon), summing to 3.7 min.", "r²SCAN relaxation (8 atoms, 300 k-points, 6 steps): 26 s on 4 vCPUs (Intel Xeon).", "r²SCAN single point with band energies (8 atoms, 384 k-points, bands at 175 k-points): 32 s on 4 vCPUs (Intel Xeon).", "Together these used 20 vCPU-minutes."]}}